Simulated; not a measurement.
{"formula": "Ba3SrMo4O16", "space_group": "P1", "property": "Seebeck coefficient against doping and temperature", "of": {"carriers": "electrons"}, "method": {"name": "Boltzmann equation at a constant relaxation time, on HSE06's bands with spin–orbit coupling, as our own script fitted them to its levels and r²SCAN's", "program": "The DFT code and BoltzTraP2 26.3.1", "known_error": "In our only tests with gaps over 1 eV in r²SCAN, on three oxides and TiCoSb, whose gaps reach 2.2 eV, it fell short of all 14 measured coefficients, typically by a third. Our checks add no k-points between the lines that a note describes, so a value can occasionally be off by several times what they show, above all where many bands cross near an edge, as in a supercell."}, "notes": ["Each mass is that of one parabolic band with as many electrons and the same conductivity or Seebeck coefficient.", "The values without an axis are for grains of all orientations side by side. In so low a symmetry the axes are the conductivity's principal ones, which are found anew at each doping and temperature.", "While one sign of carrier conducts, the coefficient depends on how the relaxation time changes with energy, and not on its length. The second set of values has scattering in proportion to the density of states, which in doped crystals missed measurements by more, nearly always falling short, and sometimes had the wrong sign.", "Doping only moves the Fermi level in the static crystal's bands, which is crude at 10²¹ per cm³. Phonon drag and polarons are left out, and whether the crystal can be so doped or so heated isn't calculated.", "The remaining notes are on the crystal's structure and ground state.", "In a wide-gap oxide of Ti, V, Nb, Ta, Mo or W, the gap in r²SCAN is typically 0 to 15% below the measured edge of absorption, by our tests."], "caution": "Some of these results are doubtful; see the notes after them.", "structure": {"cell": {"a": 5.561, "b": 7.418, "c": 10.814, "alpha": 72.61, "beta": 75.07, "gamma": 68}, "sites": [["Ba", "1a", 0, 0, 0], ["Ba", "1a", 0.0032, 0.5022, 0.4957], ["Ba", "1a", 0.7504, 0.6244, 0.8725], ["Sr", "1a", 0.7507, 0.1268, 0.3742], ["Mo", "1a", 0.2505, 0.3705, 0.1279], ["Mo", "1a", 0.2509, 0.8815, 0.6182], ["Mo", "1a", 0.5009, 0.755, 0.2526], ["Mo", "1a", 0.5023, 0.2474, 0.743], ["O", "1a", 0.0366, 0.1095, 0.5401], ["O", "1a", 0.0513, 0.6073, 0.0522], ["O", "1a", 0.081, 0.1981, 0.1547], ["O", "1a", 0.1098, 0.6926, 0.6445], ["O", "1a", 0.1848, 0.8163, 0.3503], ["O", "1a", 0.19, 0.3037, 0.8444], ["O", "1a", 0.2941, 0.8854, 0.774], ["O", "1a", 0.3152, 0.3676, 0.2806], ["O", "1a", 0.461, 0.7572, 0.0948], ["O", "1a", 0.4605, 0.2431, 0.5867], ["O", "1a", 0.5539, 0.3141, 0.0201], ["O", "1a", 0.5649, 0.8333, 0.5175], ["O", "1a", 0.6545, 0.4285, 0.7215], ["O", "1a", 0.6596, 0.9318, 0.2333], ["O", "1a", 0.6961, 0.5156, 0.3288], ["O", "1a", 0.7055, 0.0152, 0.8218]], "relaxed_in": "r²SCAN", "starting_structure": "a calculated one from the Materials Project"}, "values": {"net_doping_per_cm3": [1e+18, 1e+19, 1e+20, 1e+21], "seebeck_coefficient_microvolt_per_K": {"300 K": [-646, -448, -253, -79], "600 K": [-738, -539, -342, -156], "900 K": [-797, -598, -401, -209]}, "seebeck_coefficient_with_scattering_by_density_of_states_microvolt_per_K": {"300 K": [-599, -401, -207, -23], "600 K": [-683, -485, -287, -93], "900 K": [-738, -540, -341, -146]}, "seebeck_coefficient_by_axis_microvolt_per_K": {"best conducting": {"300 K": [-648, -450, -254, -80], "600 K": [-736, -538, -341, -153], "900 K": [-792, -594, -396, -203]}, "second": {"300 K": [-646, -448, -252, -74], "600 K": [-732, -534, -337, -149], "900 K": [-787, -589, -391, -198]}, "third": {"300 K": [-636, -439, -251, -162], "600 K": [-816, -618, -424, -250], "900 K": [-900, -702, -505, -314]}}, "conductivity_over_relaxation_time_1e18_per_ohm_m_s": {"300 K": [0.0091, 0.091, 0.88, 6.1], "600 K": [0.0048, 0.048, 0.47, 3.7], "900 K": [0.003, 0.03, 0.29, 2.5]}, "conductivity_over_relaxation_time_by_axis_1e18_per_ohm_m_s": {"best conducting": {"300 K": [0.013, 0.13, 1.3, 8.9], "600 K": [0.0071, 0.07, 0.69, 5.4], "900 K": [0.0043, 0.043, 0.42, 3.6]}, "second": {"300 K": [0.013, 0.13, 1.3, 8.7], "600 K": [0.0068, 0.068, 0.66, 5.2], "900 K": [0.0041, 0.041, 0.4, 3.4]}, "third": {"300 K": [0.00083, 0.0083, 0.076, 0.54], "600 K": [0.00059, 0.0059, 0.058, 0.55], "900 K": [0.00057, 0.0057, 0.056, 0.56]}}, "fermi_level_above_the_conduction_band_bottom_eV": {"300 K": [-0.13, -0.08, -0.01, 0.08], "600 K": [-0.34, -0.22, -0.1, 0.03], "900 K": [-0.58, -0.4, -0.22, -0.03]}, "conductivity_mass_in_electron_masses": {"300 K": [3.1, 3.1, 3.2, 4.6], "600 K": [5.8, 5.8, 6.0, 7.6], "900 K": [9.5, 9.5, 9.7, 11]}, "seebeck_mass_in_electron_masses": {"300 K": [3.3, 3.3, 3.2, 2.8], "600 K": [3.3, 3.3, 3.3, 3.2], "900 K": [3.5, 3.5, 3.5, 3.5]}, "highest_power_factor_over_relaxation_time_1e10_W_per_m_K2_s": {"300 K": 6.6, "600 K": 9.3, "900 K": 11}, "doping_at_that_power_factor_per_cm3": {"300 K": 3e+20, "600 K": 7e+20, "900 K": 1e+21}, "seebeck_coefficient_at_that_power_factor_microvolt_per_K": {"300 K": -175, "600 K": -188, "900 K": -209}, "gap_of_these_bands_eV": 5.48}, "ground_state": {"method": "r²SCAN", "program": "dft", "energy_above_hull_meV_per_atom": 5, "magnetic_order": "none"}, "notes_on_the_results": {"notes": ["The bands are r²SCAN's, corrected by a fit to HSE06's own levels at 37 k-points. Near the edges the fit misses a point that is left out of it by about 1 meV, on average.", "The bands have a gap of 5.48 eV, against a gap of 4.40 eV in r²SCAN with spin–orbit coupling.", "Within 0.3 eV of their bottom, the conduction bands have minima at Γ (one valley), at the zone-boundary point k = (0, 0.5, 0.5) (one valley, 0.10 eV higher), at the zone-boundary point k = (0.5, 0, 0) (one valley, 0.25 eV higher), at the zone-boundary point k = (0, 0.5, 0.5) (one valley, 0.28 eV higher) and further off at other points. Here k is in the reciprocal axes of the conventional cell. Valleys with a barrier of under 15 meV between them count as one. Where two bands cross, the interpolation can make the crossing look like a valley.", "The sums count the calculated bands' states within 1.2 eV of the band edges, with BoltzTraP2's limit on the Fermi function's argument (fd._FD_XMAX) set to 60. For the second set, our script finds the mean squared velocity at each energy in bins of 0.005 meV, on up to eight randomly shifted k-meshes.", "BoltzTraP2 interpolated the bands from 362 k-points that symmetry leaves distinct, and misses further points near the edges by about 2 meV. The crystal's lattice planes lie up to 10.2 Å apart, so each k-point near a band edge was put on a line of 12 across the zone, at right angles to those planes. As a check, the sums were repeated with lines of half as many, and with a Fourier series that is smoother from one line to the next, each time with other random shifts. That changes the given tables of Seebeck coefficients and conductivities by 4% or less, with a coefficient's size taken as at least 86 μV/K and at most 500.", "The highest power factor is sought among the dopings of 10¹⁷ to 10²¹ per cm³ that give the coefficient the carriers' own sign, and leave the Fermi level within 0.5 eV of the gap. At 900 K it is still rising at one of those limits."]}, "run_times": {"this_property": ["r²SCAN+SOC single point with band energies, 3 runs (24 atoms, 24 k-points): from 29 s (bands at 7 k-points) to 2.4 min (bands at 53 k-points) on 16 vCPUs (Intel Xeon), summing to 5.2 min.", "Gaussian-process model of a hybrid's correction to the bands, 3 runs: 2 to 3 s each on 4 vCPUs (AMD EPYC), summing to 7 s.", "HSE06+SOC single point with band energies, 4 runs (24 atoms, 12 k-points, light settings): from 66 s (bands at 6 k-points) to 5.2 min (bands at 9 k-points) on 32 vCPUs, summing to 12 min.", "r²SCAN+SOC single point with band energies, 4 runs (24 atoms, 24 k-points): from 2.1 min to 6.7 min (both of those: bands at 67 k-points) on 16 vCPUs (Intel Xeon), summing to 14 min.", "BoltzTraP2, band interpolation and Boltzmann transport, 3 runs (24 atoms, 54 bands): from 52 s (182 irreducible k-points) to 71 s (362 irreducible k-points) on 4 vCPUs, summing to 3.0 min.", "BoltzTraP2, band interpolation and search for valleys (24 atoms, 54 bands, 98 irreducible k-points): 3 s on 4 vCPUs (Intel Xeon).", "Together these used 12 vCPU-hours."]}}